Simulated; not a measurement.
{"formula": "K3Bi2V3O12", "space_group": "C2/c", "property": "relaxed structure and formation energy", "method": {"name": "r²SCAN", "program": "dft", "known_error": "On oxides and halides in our tests, it missed measured formation enthalpies by 0.07 eV per atom and volumes by 1% on average. Its competing phases and elements may have used any of our builds. Put on one zero, their energies agreed within 0.13 meV per atom in nine of ten, but about one magnetic run in fifty ended in another state."}, "notes": ["The values with spin–orbit coupling rest on a further run, with no atom moved. All the others leave it out. In our tests on four compounds of Pb, formation energies lay 0.12 eV per atom below measured enthalpies on average without the coupling, and 0.03 below with it.", "The hull is built from a list of measured and predicted phases of these elements, in the same method. Most of those were relaxed by a learned potential and then loosely by DFT, which in a few left the potential's cell as it was.", "In our tests the cohesive energies of 22 transition metals missed by 0.4 eV per atom on average, and a compound carries its elements' errors in proportion.", "Without spin–orbit coupling, which lowers free atoms of Tl, Pb, Bi and Po, the cohesive energy is too high.", "A label such as K1 counts that element's sites, in the structure's order.", "The formation energy is relative to bcc K, rhombohedral Bi, bcc V and O₂ molecules.", "Our list of phases has no other structure of this formula, so none was compared.", "With spin–orbit coupling a gap in r²SCAN is usually too narrow, so it needn't be nearer the real one than the gap without."], "caution": "Some of these results are doubtful; see the notes after them.", "structure": {"cell": {"a": 13.949, "b": 13.833, "c": 7.123, "beta": 113.09}, "sites": [["K", "4a", 0, 0, 0], ["K", "4e", 0, 0.2258, 0.25], ["K", "4e", 0, 0.4837, 0.25], ["Bi", "8f", 0.2345, 0.3544, 0.154], ["V", "4e", 0, 0.7441, 0.25], ["V", "8f", 0.241, 0.3891, 0.6372], ["O", "8f", 0.0709, 0.3313, 0.9531], ["O", "8f", 0.0746, 0.184, 0.6712], ["O", "8f", 0.1473, 0.0635, 0.3554], ["O", "8f", 0.1652, 0.4804, 0.6581], ["O", "8f", 0.1761, 0.3348, 0.4015], ["O", "8f", 0.2346, 0.1918, 0.156]], "relaxed_in": "r²SCAN", "before_relaxation": {"source": "a measured one from the Crystallography Open Database", "space_group": "C2/c", "cell": {"a": 13.957, "b": 13.858, "c": 7.095, "beta": 112.8}, "sites": [["K", "4a", 0, 0, 0], ["K", "4e", 0, 0.2237, 0.25], ["K", "4e", 0, 0.4791, 0.25], ["Bi", "8f", 0.2331, 0.3537, 0.1522], ["V", "4e", 0, 0.739, 0.25], ["V", "8f", 0.2417, 0.3878, 0.6394], ["O", "8f", 0.071, 0.3373, 0.9541], ["O", "8f", 0.0737, 0.1878, 0.6696], ["O", "8f", 0.1484, 0.0628, 0.3573], ["O", "8f", 0.1661, 0.4769, 0.6658], ["O", "8f", 0.1748, 0.3338, 0.4009], ["O", "8f", 0.231, 0.1941, 0.1504]]}}, "values": {"formation_energy_eV_per_atom": -2.285, "energy_above_hull_meV_per_atom": 0, "cohesive_energy_eV_per_atom": 5.05, "band_gap_eV": 3.23, "gap_is_direct": false, "least_direct_gap_eV": 3.24, "density_g_per_cm3": 4.62, "volume_Å3_per_atom": 15.8, "magnetic_order": "none", "formation_energy_with_spin_orbit_eV_per_atom": -2.234, "band_gap_with_spin_orbit_eV": 2.98, "least_direct_gap_with_spin_orbit_eV": 3.0, "dimensions_of_bonding": 3, "is_polar": false, "nearest_neighbours_Å": {"V–O": 1.67, "Bi–O": 2.19, "K–O": 2.68}, "neighbours": {"K1": "6 O (2 at 2.71, 2 at 2.78 and 2 at 2.84 Å) [KO₆ octahedron, angles 71 to 109°]", "K2": "8 O at 2.72 to 3.04 Å [2 more O at 3.62 Å]", "K3": "10 O at 2.68 to 3.40 Å", "Bi": "6 O at 2.19 to 2.51 Å", "V1 and V2": "4 O at 1.67 to 1.77 Å [VO₄ tetrahedron, angles 106 to 114°]", "O1": "1 V at 1.74 Å, 1 Bi at 2.19 Å (V–O–Bi 137°) and 3 K (1 at 2.91, 1 at 3.04 and 1 at 3.40 Å)", "O2 and O4": "1 V at 1.69 Å, 1 Bi at 2.49 to 2.51 Å and 2 K at 2.68 to 2.92 Å", "O3": "1 V at 1.67 Å and 3 K (1 at 2.71, 1 at 2.78 and 1 at 2.94 Å)", "O5": "1 V at 1.74 Å, 1 Bi at 2.23 Å (V–O–Bi 120°) and 2 K at 2.72 and 3.06 Å", "O6": "1 V at 1.77 Å and 2 Bi at 2.25 and 2.49 Å"}, "shortest_distances_of_other_pairs_Å": {"Bi–V": 3.44, "K–K": 3.56, "K–V": 3.59, "Bi–Bi": 3.75}, "lowest_mixture_of_other_formulas": [{"formula": "K3BiV2O8", "space_group": "P2_1/m", "share_of_atoms": 0.7, "formation_energy_eV_per_atom": -2.325, "structure_is_by_analogy": true}, {"formula": "BiVO4", "space_group": "I4_1/a", "share_of_atoms": 0.3, "formation_energy_eV_per_atom": -2.116, "structure_is_from": "the Materials Project"}], "energy_above_that_mixture_meV_per_atom": -22}, "measured": ["Measured at an unlisted temperature: a = 13.957 Å, b = 13.858 Å, c = 7.095 Å and β = 112.80° (Debreuille-Gresse and Abraham, Journal of Solid State Chemistry, 1987; COD 1004081). The relaxed volume is 0.1% smaller. In the measured cell, the relaxed fractional coordinates put every atom within 0.09 Å of its measured place.", "Measured: volume 15.81 Å³/atom (diffraction)."], "notes_on_the_results": {"notes": ["DFT reaches this structure both by itself and after a learned potential has taken the relaxation's first steps. No distortion of lower symmetry was looked for, except any that an order of spins or orbitals brings, so the crystal may be unstable against one.", "Through its 6 O, Bi shares an edge with 1 Bi, and corners with 6 V. Through its 4 O, each V shares corners with 4 Bi. That count leaves out K.", "The relaxed crystal is itself among the listed phases, one from the Materials Project, and the Materials Project or the COD lists a sample in its space group.", "No moments survive from a start with parallel spins.", "The band gap is indirect, from a point near k = (0.35, 0.03, 0.42) to a point near k = (0.04, 0, 0.41). At their nearest, the two edges' k-points lie 0.16 Å⁻¹ apart. The least direct gap lies at a point near k = (0.28, 0, 0.44). Here k is in the reciprocal axes of the conventional cell.", "Its band edges weren't searched for again with spin–orbit coupling, so its gap with that may be too wide.", "Without spin–orbit coupling, a wide gap in r²SCAN of an oxide of Bi is typically within about 10% of the measured edge of absorption."]}, "run_times": {"relaxation_and_ground_state": ["The learned potential PET-OMat, first guess at the structure, which DFT may not use (40 atoms): 10 s on 4 vCPUs (AMD EPYC).", "r²SCAN single point, 3 runs (40 atoms): from 12 s (18 k-points, spin-polarised) to 22 s (75 k-points) on 16 vCPUs (AMD EPYC), summing to 51 s.", "r²SCAN single point (40 atoms, 12 k-points): 20 s on 4 vCPUs (AMD EPYC).", "r²SCAN relaxation, 2 runs (40 atoms): 18 s (12 k-points, 7 steps) and 26 s (18 k-points, 8 steps) on 16 vCPUs (AMD EPYC).", "r²SCAN single point with band energies, 3 runs (40 atoms, 18 k-points): from 17 s (bands at 23 k-points) to 35 s (bands at 62 k-points) on 16 vCPUs (AMD EPYC), summing to 86 s.", "r²SCAN+SOC single point with band energies (40 atoms, 12 k-points, bands at 13 k-points): 38 s on 16 vCPUs (AMD EPYC).", "Together these used 60 vCPU-minutes."]}}